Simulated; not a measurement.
{"formula": "K2ZnF4", "space_group": "I4/mmm", "property": "refractive index and optical absorption", "method": {"name": "r²SCAN by independent particles, moved to HSE06's gap, without excitons, local fields, phonons or spin–orbit coupling", "program": "dft", "known_error": "In our tests on 54 crystals with direct gaps over 1.2 eV, it missed the refractive index measured below the gap by 3% on average, while Abbe numbers were about a quarter too high, and absorption near the edge was often only half the measured."}, "notes": ["The onsets rest on HSE06's gap, which is too narrow in such halides, and leave out excitons, which lower a real edge and so take back part of that error. In our tests on five, that gap lay from 1.5 eV under the measured edge of absorption to 0.3 above it.", "Coordinates of k are in the reciprocal axes of the conventional cell.", "The remaining notes are on the crystal's structure and ground state.", "The gap of a halide in r²SCAN is typically 25 to 35% too narrow, by our tests."], "values": {"refractive_index_at_long_wavelengths": 1.43, "electronic_permittivity": 2.05, "refractive_index_at_589_nm": 1.44, "birefringence_at_long_wavelengths": 0.0, "birefringence_at_589_nm": 0.0, "abbe_number": 99, "onset_of_direct_absorption_at_1_per_μm_eV": 8.16, "onset_above_band_gap_eV": 1.36, "onset_of_direct_absorption_at_10_per_μm_eV": 8.67, "direct_absorption_at_589_nm_per_μm": 0, "efficiency_of_an_ideal_solar_cell_0.5_μm_thick_by_direct_absorption_percent": 0.0}, "structure": {"cell": {"a": 4.047, "c": 13.049}, "sites": [["K", "4e", 0, 0, 0.3549], ["Zn", "2a", 0, 0, 0], ["F", "4c", 0, 0.5, 0], ["F", "4e", 0, 0, 0.1548]], "relaxed_in": "r²SCAN", "starting_structure": "a measured one from the Crystallography Open Database"}, "ground_state": {"method": "r²SCAN", "program": "dft", "energy_above_hull_meV_per_atom": 0, "magnetic_order": "none"}, "notes_on_the_results": {"notes": ["Every transition is moved up by 1.61 eV, which makes the least direct gap 8.13 eV, as in HSE06. The band gap in HSE06 is 6.80 eV, and without phonons nothing is absorbed between the two.", "The transition across r²SCAN's least direct gap, at a point near k = (0.04, 0, 0), is weak: its Kane energy 2|p|²/m is 0.16 eV, as a mean over polarisations (0.24 across c and 0.00 along c). The first transition at that point whose mean Kane energy is 1 eV or more lies 0.24 eV higher.", "Some polarisation reaches 1 per μm at 8.14 eV, and at 8.30 eV all of them do, a spread of 0.15 eV. By axis, it is first reached at 8.14 eV across c and 8.30 eV along c.", "Up to 15 eV, the mean ε₂, smoothed, has peaks of 1.1 at 10.7 eV, 1.5 at 12.1 eV, 1.5 at 13.7 eV and 1.3 at 14.2 eV."]}, "run_times": {"this_property": ["HSE06 single point with band energies (7 atoms, 75 k-points, bands at 4 k-points): 9 s on 16 vCPUs (AMD EPYC).", "r²SCAN single point with independent-particle optics, 2 runs (7 atoms, 147 k-points): 7 s (1 k-point for the optics, 18 empty bands) and 41 s (27 empty bands) on 4 vCPUs (AMD EPYC).", "Together these used 5.6 vCPU-minutes."]}}